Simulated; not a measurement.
{"formula": "C11H12O2S2", "space_group": "P2_1", "property": "electric field gradients and quadrupole couplings", "method": {"name": "r²SCAN+rVV10", "program": "dft", "known_error": "In our tests on 74 crystals, 83 quadrupole couplings of various elements lay typically 10% from the measured ones, and within 25% four times in five, though small ones can be far off."}, "notes": ["The gradients are for atoms at rest. Vzz is the tensor's principal value of largest size. A coupling is the size of eQVzz/h, for the isotope's tabulated quadrupole moment Q (Stone, IAEA, INDC(NDS)-0833, 2021). A site's number counts its element's sites in the structure's order.", "Our tests had no ²H. Where water or a CH₃, NH₃ or NH₄ group turns, a measured coupling is an average, and can be far smaller.", "The remaining notes are on the crystal's structure and ground state.", "In a crystal of molecules, the gap in r²SCAN+rVV10 was typically 35 to 45% narrower than by G₀W₀ in our tests."], "structure": {"cell": {"a": 8.273, "b": 6.701, "c": 9.755, "beta": 101.13}, "sites": [["C", "2a", 0.0033, 0, 0.2587], ["C", "2a", 0.0793, 0.3358, 0.3737], ["C", "2a", 0.1086, 0.132, 0.3549], ["C", "2a", 0.1459, 0.5215, 0.8226], ["C", "2a", 0.1869, 0.4448, 0.4724], ["C", "2a", 0.2365, 0.4068, 0.0883], ["C", "2a", 0.2498, 0.0452, 0.4357], ["C", "2a", 0.2803, 0.7718, 0.0257], ["C", "2a", 0.3251, 0.3557, 0.554], ["C", "2a", 0.3564, 0.155, 0.5345], ["C", "2a", 0.3417, 0.5938, 0.1172], ["H", "2a", 0.0254, 0.9102, 0.6897], ["H", "2a", 0.0534, 0.8501, 0.2531], ["H", "2a", 0.1078, 0.4362, 0.0926], ["H", "2a", 0.1611, 0.6012, 0.4875], ["H", "2a", 0.1532, 0.8113, 0.0294], ["H", "2a", 0.275, 0.8886, 0.4206], ["H", "2a", 0.2865, 0.2874, 0.16], ["H", "2a", 0.3594, 0.902, 0.0545], ["H", "2a", 0.3419, 0.6378, 0.2255], ["H", "2a", 0.4064, 0.4427, 0.6324], ["H", "2a", 0.4632, 0.0824, 0.5961], ["H", "2a", 0.4697, 0.5618, 0.1116], ["O", "2a", 0.0998, 0.1485, 0.8939], ["O", "2a", 0.4506, 0.6417, 0.838], ["S", "2a", 0.2339, 0.3023, 0.9161], ["S", "2a", 0.2841, 0.7287, 0.8421]], "relaxed_in": "r²SCAN+rVV10", "starting_structure": "a measured one from the Crystallography Open Database"}, "values": {"sites": {"C1": {"Vzz_1e21_V_per_m2": 3.25, "asymmetry": 0.25}, "C2": {"Vzz_1e21_V_per_m2": 3.11, "asymmetry": 0.16}, "C3": {"Vzz_1e21_V_per_m2": 2.4, "asymmetry": 0.53}, "C4": {"Vzz_1e21_V_per_m2": -1.83, "asymmetry": 0.74}, "C5": {"Vzz_1e21_V_per_m2": 3.0, "asymmetry": 0.16}, "C6": {"Vzz_1e21_V_per_m2": 2.38, "asymmetry": 0.53}, "C7": {"Vzz_1e21_V_per_m2": 2.97, "asymmetry": 0.3}, "C8": {"Vzz_1e21_V_per_m2": 2.33, "asymmetry": 0.32}, "C9": {"Vzz_1e21_V_per_m2": 3.42, "asymmetry": 0.04}, "C10": {"Vzz_1e21_V_per_m2": 3.04, "asymmetry": 0.13}, "C11": {"Vzz_1e21_V_per_m2": -0.97, "asymmetry": 0.74}, "H1": {"Vzz_1e21_V_per_m2": 2.78, "asymmetry": 0.08, "isotope": "2H", "quadrupole_coupling_size_MHz": 0.192, "highest_NQR_line_MHz": 0.148}, "H2": {"Vzz_1e21_V_per_m2": 2.65, "asymmetry": 0.07, "isotope": "2H", "quadrupole_coupling_size_MHz": 0.183, "highest_NQR_line_MHz": 0.141}, "H3": {"Vzz_1e21_V_per_m2": 2.66, "asymmetry": 0.03, "isotope": "2H", "quadrupole_coupling_size_MHz": 0.183, "highest_NQR_line_MHz": 0.139}, "H4": {"Vzz_1e21_V_per_m2": 2.87, "asymmetry": 0.05, "isotope": "2H", "quadrupole_coupling_size_MHz": 0.199, "highest_NQR_line_MHz": 0.152}, "H5": {"Vzz_1e21_V_per_m2": 2.71, "asymmetry": 0.05, "isotope": "2H", "quadrupole_coupling_size_MHz": 0.187, "highest_NQR_line_MHz": 0.143}, "H6": {"Vzz_1e21_V_per_m2": 2.88, "asymmetry": 0.07, "isotope": "2H", "quadrupole_coupling_size_MHz": 0.199, "highest_NQR_line_MHz": 0.152}, "H7": {"Vzz_1e21_V_per_m2": 2.71, "asymmetry": 0.05, "isotope": "2H", "quadrupole_coupling_size_MHz": 0.187, "highest_NQR_line_MHz": 0.143}, "H8": {"Vzz_1e21_V_per_m2": 2.59, "asymmetry": 0.04, "isotope": "2H", "quadrupole_coupling_size_MHz": 0.179, "highest_NQR_line_MHz": 0.136}, "H9": {"Vzz_1e21_V_per_m2": 2.75, "asymmetry": 0.03, "isotope": "2H", "quadrupole_coupling_size_MHz": 0.19, "highest_NQR_line_MHz": 0.144}, "H10": {"Vzz_1e21_V_per_m2": 2.74, "asymmetry": 0.06, "isotope": "2H", "quadrupole_coupling_size_MHz": 0.19, "highest_NQR_line_MHz": 0.145}, "H11": {"Vzz_1e21_V_per_m2": 2.9, "asymmetry": 0.06, "isotope": "2H", "quadrupole_coupling_size_MHz": 0.2, "highest_NQR_line_MHz": 0.154}, "H12": {"Vzz_1e21_V_per_m2": 2.74, "asymmetry": 0.03, "isotope": "2H", "quadrupole_coupling_size_MHz": 0.19, "highest_NQR_line_MHz": 0.144}, "O1": {"Vzz_1e21_V_per_m2": 16.0, "asymmetry": 0.31, "Vzz_axis": "towards a neighbouring S", "isotope": "17O", "quadrupole_coupling_size_MHz": 9.91, "highest_NQR_line_MHz": 2.92}, "O2": {"Vzz_1e21_V_per_m2": 16.3, "asymmetry": 0.25, "Vzz_axis": "towards a neighbouring S", "isotope": "17O", "quadrupole_coupling_size_MHz": 10.1, "highest_NQR_line_MHz": 2.99}, "S1": {"Vzz_1e21_V_per_m2": -18.3, "asymmetry": 0.35, "isotope": "33S", "quadrupole_coupling_size_MHz": 30.6, "highest_NQR_line_MHz": 15.6}, "S2": {"Vzz_1e21_V_per_m2": -18.9, "asymmetry": 0.28, "isotope": "33S", "quadrupole_coupling_size_MHz": 31.8, "highest_NQR_line_MHz": 16.1}}}, "ground_state": {"method": "r²SCAN+rVV10", "program": "dft", "energy_above_hull_meV_per_atom": 233, "magnetic_order": "none"}, "notes_on_the_results": {"notes": ["By Löwdin's projections, O1's p orbital along the axis of Vzz holds 1.37 electrons, and the two across it 1.80 each on average; O2's p orbital along the axis of Vzz holds 1.37 electrons, and the two across it 1.80 each on average. These counts move charge from anions to cations, so they compare only between sites with like neighbours, and to about 0.03 electron. In our tests such counts followed large changes of a gradient, but not always those of about 10%.", "The remaining notes are on the crystal's structure and ground state.", "Its volume ends 7% smaller than in the measured structure from which it began. The calculation leaves out thermal and zero-point expansion."]}, "run_times": {"this_property": ["r²SCAN+rVV10 single point with electric field gradients (54 atoms, 80 k-points): 16 s on 16 vCPUs (AMD EPYC).", "r²SCAN+rVV10 single point (54 atoms, 80 k-points): 23 s on 16 vCPUs (AMD EPYC).", "Together these used 10 vCPU-minutes."]}}